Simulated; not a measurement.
{"title": "Dissociative adsorption, on bare anatase TiO₂(101): Zr(NMe₂)₄ dissociates at its bond to NMe₂", "sort": "dissociative adsorption", "process": "Steps of this sort occur in chemical vapour and atomic layer deposition. These molecules and this surface are one of many combinations that were calculated for comparison, and need not be a working process.", "equation": "Zr(NMe₂)₄ → Zr(NMe₂)₃* + NMe₂*", "notation": "A star marks what is bound to the surface. NMe₂ is dimethylamido.", "surface": "bare anatase TiO₂(101)", "molecules": ["Zr(NMe₂)₄, tetrakis(dimethylamido)zirconium (TDMAZ)"], "series": [{"series": "on several surfaces: Zr(NMe₂)₄ dissociates at its bond to NMe₂", "what_changes": "the surface", "here": "bare anatase TiO₂(101)"}, {"series": "on bare anatase TiO₂(101): M(NMe₂)₄ dissociates at its bond to NMe₂", "what_changes": "the central atom M", "here": "Zr"}, {"series": "on bare anatase TiO₂(101): ZrL₄ dissociates at its bond to L", "what_changes": "the ligand L", "here": "NMe₂"}, {"series": "on bare anatase TiO₂(101): a precursor of Zr dissociates at its bond to NMe₂", "what_changes": "the rest of the precursor", "here": "Zr(NMe₂)₄"}], "method": {"slab": "The slab was cut from the bulk crystal, with 4 corrugated layers, of which the lowest is held. Its back is bare and relaxed. The cell has r²SCAN+rVV10's own lattice constants. For this record DFT relaxed all but the 36 held atoms of the slab's 144 (Ti₄₈O₉₆), in a periodic cell of 11.33 by 10.25 Å at 90° (1.16 nm²) that is 30 Å high. Any DFT that went into making the slab beforehand, as for its lattice constants, was done in our DFT code, another plane-wave PAW code.", "dft": "Plane-wave PAW DFT in VASP 6.6.1, with a cutoff of 500 eV, the Γ point alone, Gaussian smearing of 0.01 eV and a dipole correction. Each gas is one molecule in a box, at the same cutoff. The PAW datasets are VASP's C_GW_new, H_GW, N_GW_new, O_GW_new, Ti_sv_GW and Zr_sv_GW, whose projectors are applied in real space on slabs. Structures were converged on r²SCAN+rVV10's own forces, to 0.03 eV/Å unless a doubt says otherwise, by our optimiser, in which a learned potential only chooses the next point. Each energy is then a single point from a fresh start, with its total moment held at a whole number. Where a closed shell on a slab had orbitals that polarise easily, or a narrow gap, a start with opposed moments was tried too, and a triplet if that won, if the gap was narrow or, in r²SCAN+rVV10, if one atom had filled and empty levels close together. A molecule with a small gap was tried at other total moments. Other methods began from r²SCAN+rVV10's moments, and on a slab kept an open shell's total. The lowest state is given, and that search can miss a lower one. The values in HSE06-D3(BJ), rev-vdW-DF2 and RPBE are such single points on r²SCAN+rVV10's structures, and not those methods' own minima or saddles. RPBE has no dispersion term, so can put a state that dispersion binds, as it does a large adsorbed molecule, far too high. Short launches in RPBE start each run, seed its spins, and print the charges of r²SCAN+rVV10's orbitals, which they then hold still. Their energies and forces, of which VASP can warn, aren't used.", "search": "Paths were searched with the potential PET-MAD (PET-MAD-S 1.6, learned from r²SCAN without spin), with D3(BJ) added. From 10 choices of reacting atoms it relaxed 224 poses with the bonds half made, tried to climb from 36 of them to saddles, and drove the bonds from 20 other starts, and found 12 paths, repeats included. The choices were of these sorts: with the molecule's Zr brought to an O atom bonded to two Ti, and its N to a Ti atom bonded to five O, across the bond between those; with the molecule's Zr brought to an O atom bonded to two Ti, and its N to a Ti atom bonded to five O; with the molecule's Zr brought to an O atom bonded to three Ti, and its N to a Ti atom bonded to five O, across the bond between those; with the molecule's Zr brought to an O atom bonded to three Ti, and its N to a Ti atom bonded to five O. A second learned potential made 171 further searches for saddles and relaxed 200 poses of the adsorbed gas. The path that is given began as the second potential's proposal. 3 of the lowest paths were then tried in DFT. The record gives one that runs downhill from the gas if there is one, and otherwise the lowest, preferring those without side reactions. Each saddle has a negative curvature in DFT, and was followed down on both sides. A lower path, or another reaction altogether, may exist. Any barrier between the gas and the path's start wasn't searched for in DFT."}, "known_errors": ["This sort of step missed our check against measurements. Against 2 measured activation energies of water's and methanol's sticking on Si(001), with zero-point terms added, r²SCAN+rVV10 was off by 0.45 eV on average (123% of their mean size), and too low in each. On the same structures the error was 0.27 eV (74%) in HSE06-D3(BJ), 0.33 eV (92%) in rev-vdW-DF2, 0.15 eV (40%) in RPBE. An apparent activation energy of sticking is only a rough measure of the saddle's energy from the gas. No precursor was checked. These checks, and any counts of repeated searches, are from calculations in our DFT code, another code. On our DFT code's structures for 81 cases, VASP's barriers and energies differed from that code's by a mean 0.016 eV in r²SCAN+rVV10 (1.4% of their mean size), by 0.009 eV or less in HSE06-D3(BJ) and RPBE (under 1%), and by 0.031 eV in rev-vdW-DF2 (3%). In the 38 quickest of 64 cases that were repeated whole, r²SCAN+rVV10's values differed by a median 0.013 eV (1%). But three of those searches ended with another path or site, and had values up to fourfold, or 1.5 eV, apart.", "In 97 random steps of this kind, searched with one potential, a second search with twice the tries found a path more than 0.1 eV lower, or one with no barrier, in 16, where barriers averaged 0.9 eV. Three slower ones hadn't ended, and neither search can find a mechanism that wasn't among its routes.", "In our DFT code, a finer k-mesh moved barriers and reaction energies by under 0.01 eV on average (under 1%), and by 0.17 eV at most.", "Energies are electronic ones, extrapolated to no smearing, with no zero-point, thermal or entropy terms and no spin–orbit coupling. They hold for this slab and coverage, and the slab's size wasn't varied for this case."], "doubts": ["Some of these results are doubtful; see the notes after them."], "reacting_bonds": {"site_and_mechanism": "with the molecule's Zr brought to an O atom bonded to two Ti, and its N to a Ti atom bonded to five O, across the bond between those", "bonds_to_form": ["Zr145–O139", "N156–Ti133"], "bonds_to_break": ["Zr145–N156"], "bonds_free_to_break_or_stay": ["O139–Ti133"]}, "outcome": "One saddle was found on the path.", "values": [{"quantity": "barrier, for a later part of the step", "definition": "The energy of the saddle less that of the adsorbed complex. The path itself starts 0.72 eV above the latter, and no barrier between those two was calculated.", "eV": null}, {"quantity": "saddle's energy from the gas, for a later part of the step", "definition": "The energy of the saddle less that of the reactants apart. It's negative where the saddle lies below the gas's level.", "eV": null}, {"quantity": "reverse barrier, for a part of the step", "definition": "The energy of the saddle less that of the path's end.", "eV": null}, {"quantity": "largest rise", "definition": "Each method's own largest rise from one state to a later one, between the reactants and the products, among the states that it calculated. In r²SCAN+rVV10 it's from the adsorbed complex to the saddle.", "eV": null}, {"quantity": "adsorption energy", "definition": "The energy of the adsorbed complex less that of the reactants apart. It's negative where the gas binds, before it reacts. Only places near the reacting sites were searched.", "eV": {"r²SCAN+rVV10": -3.8, "HSE06-D3(BJ)": -3.95, "rev-vdW-DF2": -3.18, "RPBE": 0.4}, "agreement": "The slab's 3 methods with dispersion agree on the sign, and span 0.77 eV, or 20% of r²SCAN+rVV10's value. RPBE, without dispersion, has the opposite sign to r²SCAN+rVV10."}, {"quantity": "reaction energy", "definition": "The energy of the path's end less that of the reactants apart. It's negative where the step releases energy. The product is the minimum in which this path ends, and may not be the lowest.", "eV": {"r²SCAN+rVV10": -3.08, "HSE06-D3(BJ)": -3.21, "rev-vdW-DF2": -2.56, "RPBE": 0.57}, "agreement": "The slab's 3 methods with dispersion agree on the sign, and span 0.65 eV, or 21% of r²SCAN+rVV10's value. RPBE, without dispersion, has the opposite sign to r²SCAN+rVV10."}, {"quantity": "reaction energy to the lowest product found", "definition": "The same equation's energy, to the lowest product of a separate search over sites and conformers, which a learned potential proposed and DFT relaxed. No path to that product was calculated. This case's series take this value. Its route or site, before it relaxed: with the molecule's Zr brought to an O atom bonded to two Ti, and its N to a Ti atom bonded to five O. In it Ti135 is bonded to O141, N156, O129, O131, O122 and O111; O139 is bonded to Ti115, Ti133 and Zr145; Zr145 is bonded to N174, O142, O139, N147, N165 and O127; N156 is bonded to C157, C155 and Ti135.", "eV": {"r²SCAN+rVV10": -3.73, "HSE06-D3(BJ)": -4.04, "rev-vdW-DF2": -3.2, "RPBE": -0.05}, "agreement": "The slab's 3 methods with dispersion agree on the sign, and span 0.84 eV, or 23% of r²SCAN+rVV10's value. RPBE, without dispersion, has the same sign as r²SCAN+rVV10."}], "notes": ["No rate is given, since the barrier or the vibrations that were calculated don't support one.", "HSE06-D3(BJ)'s exact exchange is on VASP's coarser grid (PRECFOCK = Fast). "], "states": {"about": "All of these are r²SCAN+rVV10's, unless a key names another method. An atom's number is its place in the cell, and a bonded neighbour is any atom within about 1.3 times the sum of the covalent radii, which at a saddle can be a mere contact. Energies count from the surface before the step, with any arriving gas far away. An imaginary wavenumber is from DFT's curvature along a direction that the optimiser's model gave, so its size is roughly a lower limit. A slab's gap and edges are those of the whole thin slab at its k-points, surface states and underside included, so they aren't the material's own. Where a molecule has no bound empty level, its LUMO is a state of its box. The dipole is the whole cell's, and is positive where its positive end is on top. Bader's charges are from VASP's smooth valence density, in basins that critic2 found, and in tests lay up to 0.23 e from those of our DFT code (about 6% of Si's, and 10% of H's). ", "in_order": [{"state": "the surface before the step", "is": "a minimum", "lengths_Å": {"O139–Ti133": 1.82}, "bonded_neighbours_Å": {"Ti133": "O109 1.77, O139 1.82, O128 1.97, O127 1.97, O123 2.03", "O139": "Ti133 1.82, Ti115 1.83"}, "bader_charges_e": {"Ti133": 2.27, "O139": -1.03}, "gap_eV": {"r²SCAN+rVV10": 2.89, "HSE06-D3(BJ)": 4.04}, "band_edges_from_the_vacuum_eV": {"r²SCAN+rVV10": {"highest_filled": -7.85, "lowest_empty": -4.97}, "HSE06-D3(BJ)": {"highest_filled": -8.58, "lowest_empty": -4.54}}, "dipole_e_Å": 0.0}, {"state": "the arriving gas", "is": "a molecule of ZrC₈H₂₄N₄", "lengths_Å": {"Zr145–N156": 2.06}, "bonded_neighbours_Å": {"Zr145": "N165 2.06, N147 2.06, N174 2.06, N156 2.06", "N156": "C155 1.44, C157 1.45, Zr145 2.06"}, "bader_charges_e": {"Zr145": 2.34, "N156": -1.32}, "homo_lumo_gap_eV": {"r²SCAN+rVV10": 4.11, "HSE06-D3(BJ)": 4.74}}, {"state": "the adsorbed complex", "is": "a minimum off the path, the lowest that was found with the gas whole, which may lie at another site", "energy_eV": -3.8, "lengths_Å": {"Zr145–N156": 2.39, "Zr145–O139": 2.1, "Zr145–O142": 2.11}, "bonded_neighbours_Å": {"O139": "Ti115 1.87, Ti133 2.05, Zr145 2.10", "O142": "Ti118 1.86, Ti136 2.03, Zr145 2.11", "Zr145": "N165 2.08, N156 2.39, N174 2.43, N147 2.46, O139 2.10, O142 2.11, O127 2.61", "N156": "C157 1.46, C155 1.47, Ti133 2.11, Zr145 2.39"}, "bader_charges_e": {"O139": -1.21, "O142": -1.2, "Zr145": 2.52, "N156": -1.26, "sum over the atoms from the gas": 0.43}, "gap_eV": {"r²SCAN+rVV10": 1.2, "HSE06-D3(BJ)": 2.14}, "dipole_e_Å": 0.73, "other_bonds_since_the_reactants": "O127–Zr145, Ti136–N174, Ti138–N147 and O142–Zr145 formed"}, {"state": "the path's start", "is": "a minimum", "energy_eV": -3.08, "lengths_Å": {"Zr145–O139": 2.05, "N156–Ti133": 2.09, "Zr145–N156": 2.48, "O139–Ti133": 2.02}, "other_bonds_since_the_reactants": "Ti138–N165 formed"}, {"state": "the saddle", "is": "a saddle", "lengths_Å": {"Zr145–O139": 2.05, "N156–Ti133": 1.99, "Zr145–N156": 2.83, "O139–Ti133": 2.01}, "angles_deg": {"N156–Zr145–O139": 61, "Ti133–O139–Zr145": 112, "Zr145–N156–Ti133": 87, "O139–Ti133–N156": 81}, "bonded_neighbours_Å": {"Ti133": "O127 1.92, O123 1.97, O139 2.01, O128 2.01, O109 2.04, N156 1.99", "O139": "Ti115 1.90, Ti133 2.01, Zr145 2.05", "Zr145": "O139 2.05, O142 2.59, N174 2.05, N147 2.05, N165 2.32, N156 2.83", "N156": "C155 1.46, C157 1.46, Ti133 1.99, Zr145 2.83"}, "bader_charges_e": {"Ti133": 2.3, "O139": -1.24, "Zr145": 2.45, "N156": -1.25, "sum over the atoms from the gas": 0.42}, "gap_eV": {"r²SCAN+rVV10": 1.26, "HSE06-D3(BJ)": 2.17}, "dipole_e_Å": 0.8, "other_bonds_since_the_reactants": "Ti138–N165 and O142–Zr145 formed"}, {"state": "the path's end", "is": "a minimum", "energy_eV": -3.08, "lengths_Å": {"Zr145–O139": 2.05, "N156–Ti133": 1.92, "Zr145–N156": 3.24, "O139–Ti133": 1.99}, "bonded_neighbours_Å": {"Ti133": "N156 1.92, O127 1.93, O139 1.99, O123 1.99, O128 2.02, O109 2.11", "O139": "Ti115 1.93, Ti133 1.99, Zr145 2.05", "Zr145": "O139 2.05, O142 2.45, N147 2.05, N174 2.06, N165 2.25", "N156": "C155 1.45, C157 1.45, Ti133 1.92"}, "bader_charges_e": {"Ti133": 2.28, "O139": -1.24, "Zr145": 2.45, "N156": -1.22, "sum over the atoms from the gas": 0.48}, "gap_eV": {"r²SCAN+rVV10": 1.22, "HSE06-D3(BJ)": 2.14}, "dipole_e_Å": 0.77, "other_bonds_since_the_reactants": "Ti138–N165 and O142–Zr145 formed"}]}, "structures": {"about": "Positions in Å of the reacting groups and the atoms that hold them, with the vacuum along +z. The slab is periodic in its plane, so two bonded atoms may be printed a cell apart. The minima and saddles are r²SCAN+rVV10's.", "the path's start": "O109 1.94 2.07 16.50; Ti115 1.91 3.91 17.23; O123 1.87 -0.87 17.46; O127 -0.03 0.58 18.14; O128 3.80 0.58 18.06; Ti133 1.85 0.98 18.12; Ti138 0.01 6.11 18.22; O139 1.66 2.88 18.79; O142 -1.62 2.73 18.77; Zr145 0.52 2.89 20.50; C146 -1.78 0.69 21.04; N147 -0.95 1.79 21.43; C148 -1.49 2.46 22.60; H149 -1.88 -0.06 21.85; H150 -2.80 1.02 20.79; H151 -1.36 0.14 20.19; H152 -1.49 1.80 23.48; H153 -2.52 2.81 22.43; H154 -0.88 3.34 22.87; C155 1.42 -0.43 20.78; N156 1.88 0.83 20.20; C157 3.22 1.09 20.76; H158 0.44 -0.71 20.38; H159 2.11 -1.25 20.55; H160 1.34 -0.35 21.87; H161 3.67 1.98 20.32; H162 3.89 0.24 20.55; H163 3.17 1.21 21.84; C164 -1.46 5.30 20.79; N165 -0.10 5.23 20.22; C166 0.71 6.15 21.05; H167 -1.92 6.28 20.61; H168 -1.43 5.16 21.88; H169 -2.11 4.53 20.36; H170 1.71 6.28 20.63; H171 0.24 7.14 21.10; H172 0.81 5.76 22.07; C173 1.79 3.03 23.39; N174 1.81 3.41 22.00; C175 3.02 4.14 21.68; H176 0.97 2.34 23.61; H177 2.73 2.52 23.67; H178 1.70 3.90 24.06; H179 3.07 4.37 20.61; H180 3.07 5.10 22.23; H181 3.92 3.56 21.94", "the saddle": "O109 1.95 2.08 16.51; Ti115 1.91 3.88 17.23; O123 1.87 -0.87 17.46; O127 -0.04 0.57 18.15; O128 3.81 0.58 18.06; Ti133 1.83 0.96 18.21; Ti138 0.01 6.14 18.17; O139 1.64 2.86 18.81; O142 -1.59 2.73 18.78; Zr145 0.38 3.04 20.42; C146 -1.70 0.70 21.09; N147 -0.97 1.89 21.46; C148 -1.58 2.55 22.59; H149 -1.74 -0.03 21.92; H150 -2.74 0.93 20.82; H151 -1.21 0.18 20.26; H152 -1.57 1.92 23.49; H153 -2.63 2.82 22.39; H154 -1.05 3.48 22.84; C155 1.46 -0.53 20.79; N156 1.95 0.69 20.17; C157 3.22 1.06 20.79; H158 0.54 -0.88 20.33; H159 2.20 -1.34 20.69; H160 1.28 -0.36 21.87; H161 3.63 1.96 20.34; H162 3.95 0.25 20.66; H163 3.09 1.22 21.87; C164 -1.58 5.38 20.75; N165 -0.20 5.28 20.24; C166 0.60 6.20 21.07; H167 -2.02 6.37 20.52; H168 -1.59 5.29 21.85; H169 -2.23 4.60 20.34; H170 1.61 6.32 20.66; H171 0.13 7.19 21.10; H172 0.68 5.82 22.10; C173 1.71 3.12 23.29; N174 1.75 3.47 21.89; C175 2.97 4.20 21.59; H176 0.88 2.43 23.50; H177 2.64 2.62 23.60; H178 1.60 4.01 23.94; H179 3.03 4.42 20.52; H180 3.02 5.15 22.14; H181 3.86 3.61 21.86", "the path's end": "O109 1.95 2.08 16.51; Ti115 1.90 3.86 17.24; O123 1.88 -0.87 17.43; O127 -0.03 0.56 18.18; O128 3.83 0.59 18.03; Ti133 1.85 0.93 18.28; Ti138 0.01 6.16 18.14; O139 1.61 2.82 18.84; O142 -1.60 2.74 18.79; Zr145 0.26 3.17 20.34; C146 -1.65 0.72 21.10; N147 -0.98 1.95 21.45; C148 -1.63 2.62 22.56; H149 -1.66 0.01 21.95; H150 -2.70 0.90 20.81; H151 -1.12 0.21 20.29; H152 -1.59 2.00 23.47; H153 -2.68 2.84 22.35; H154 -1.13 3.56 22.80; C155 1.52 -0.62 20.86; N156 2.09 0.50 20.14; C157 3.29 0.97 20.79; H158 0.64 -1.02 20.34; H159 2.25 -1.44 20.93; H160 1.23 -0.32 21.88; H161 3.67 1.88 20.32; H162 4.07 0.20 20.74; H163 3.10 1.18 21.85; C164 -1.67 5.47 20.73; N165 -0.28 5.35 20.24; C166 0.53 6.25 21.09; H167 -2.09 6.45 20.47; H168 -1.70 5.40 21.83; H169 -2.32 4.69 20.32; H170 1.53 6.36 20.68; H171 0.07 7.24 21.12; H172 0.60 5.86 22.12; C173 1.66 3.12 23.19; N174 1.69 3.48 21.79; C175 2.91 4.20 21.49; H176 0.83 2.44 23.40; H177 2.60 2.61 23.48; H178 1.57 4.00 23.84; H179 2.98 4.43 20.42; H180 2.99 5.14 22.05; H181 3.80 3.60 21.74"}, "notes_on_the_results": {"doubts": ["The path's start lies 0.72 eV above the adsorbed complex. No path up to it was converged, so a higher saddle may lie there. Or a much easier way may start from that complex.", "At the path's start Zr145–N156 lengthened by over a fifth already. No saddle was located for that, and one may lie higher.", "In the saddle the molecule comes within 2.3 Å of its periodic image, so the values are those of a crowded layer."]}, "run_times": ["search for the step's paths with the learned potential PET-MAD and D3(BJ) (181 atoms): 7,265 s on 16 vCPUs (Intel Xeon).", "first guesses at the step's saddles with the learned potential PET-MAD and D3(BJ) (181 atoms): 632 s on 16 vCPUs (Intel Xeon).", "searches for saddles and their ends with a learned potential, and not DFT, 3 runs (181 atoms): 44 to 485 s each on one shared H100.", "turning groups about their bonds, with no energies: 4 s on 4 vCPUs (AMD EPYC).", "relaxations with a learned potential, and not DFT, 2 runs (181 atoms): 49 to 63 s each on one shared H100.", "checks of the proposed structures with the learned potential PET-MAD and D3(BJ), 2 runs (181 atoms): 48 to 1,089 s each on 8 vCPUs (AMD EPYC).", "r²SCAN+rVV10 relaxation in VASP, with the learned potential PET-MAD choosing the steps, 8 runs (144 to 181 atoms): 1,159 to 7,455 s each on 32 vCPUs (AMD EPYC, Intel Xeon).", "r²SCAN+rVV10 single point in VASP, after a rough start in RPBE, 11 runs (144 to 181 atoms): 490 to 968 s each on 32 vCPUs (AMD EPYC, Intel Xeon).", "r²SCAN+rVV10 relaxation of a molecule in VASP, with the learned potential PET-MAD choosing the steps, 3 runs (37 atoms): 1,637 to 2,832 s each on 8 vCPUs (AMD EPYC, Intel Xeon).", "r²SCAN+rVV10 single point of a molecule in VASP, after a rough start in RPBE (37 atoms): 301 s on 8 vCPUs (Intel Xeon).", "r²SCAN+rVV10 search for saddles and their ends in VASP, with the learned potential PET-MAD choosing the steps (181 atoms): 15,564 s on 32 vCPUs (Intel Xeon).", "search for the lowest product with the learned potential PET-MAD and D3(BJ) (181 atoms): 1,412 s on 16 vCPUs (AMD EPYC).", "rev-vdW-DF2 single point in VASP, after a rough start in RPBE, 5 runs (144 to 181 atoms): 608 to 772 s each on 16 vCPUs (AMD EPYC, Intel Xeon).", "RPBE single point in VASP, after a rough start in RPBE, 5 runs (144 to 181 atoms): 536 to 627 s each on 16 vCPUs (AMD EPYC, Intel Xeon).", "HSE06-D3(BJ) single point in VASP, after a rough start in RPBE, 5 runs (144 to 181 atoms): 2,830 to 6,423 s each on 32 vCPUs (AMD EPYC).", "rev-vdW-DF2 single point of a molecule in VASP, after a rough start in RPBE (37 atoms): 6,648 s on 8 vCPUs (AMD EPYC).", "RPBE single point of a molecule in VASP, after a rough start in RPBE (37 atoms): 1,437 s on 8 vCPUs (AMD EPYC).", "HSE06-D3(BJ) single point of a molecule in VASP, after a rough start in RPBE (37 atoms): 253 s on 8 vCPUs (AMD EPYC).", "r²SCAN+rVV10 force constants by finite differences in VASP, 4 runs (144 to 181 atoms): 7,213 to 25,481 s each on 32 vCPUs (AMD EPYC).", "r²SCAN+rVV10 force constants by finite differences in VASP (37 atoms): 15,279 s on 8 vCPUs (AMD EPYC)."]}